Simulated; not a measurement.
{"material": "amorphous SiO₂/largely crystalline HfO₂ with an oxide layer of 50% Ba and 50% Li", "family": "dipole layers between amorphous silica and largely crystalline hafnia", "design": {"dopant": "Li", "codopant": "Ba", "share": 50}, "added_cations_1e14_per_cm2": {"Ba": 3.63, "Li": 3.63}, "method": "Learned potentials made this structure. NEP89 quenched the two films, and PET-MAD relaxed them, and then, with every mass set to 25 u, melted the middle of the stack at 5000 K, held it at 3200 K for 4.5 ps, cooled it to 1400 K in 9 ps and then to 100 K, and relaxed it. r²SCAN at 500 eV (PAW, Γ point, dipole correction) then relaxed it for up to 12 steps, towards 0.12 eV/Å. Atoms tagged 0 stayed where the potentials put them, and those tagged 2 moved as one body. The undoped stacks' and crystalline oxides' values were calculated beforehand in the DFT code, with the same PAW files. A threshold shift is the vacuum step of a blank, which is the same stack with a layer of HfO₂, less this stack's.", "check_against_measurements": "This method missed its check: for six elements, differences between mean shifts were 0.32 V off, where 0.25 was allowed and predicting no change gives 0.44. That supports a large change's direction, and not its size. The other quantities are unchecked. No measured shift was compared for Ba. No measured shift was compared for Li.", "limits": "There is no silicon channel, gate metal or fixed charge, and the layer was put at the interface by hand. The potentials have no explicit long-range electrostatics. PET-MAD's energies favour large dipoles more than r²SCAN's do, so it probably exaggerates differences between layers. The slab's free faces can set its gap. The melt's height is fixed by an assumed volume for each oxide, which the added thickness mostly repeats.", "note": "This is one small glass. Its step scatters from glass to glass by 0.6 to 1.2 V, depending on the layer, so only the mean of many is a prediction. A state's shares are as the DFT code divides it among the atoms, and another division would give other shares.", "zero_of_the_shifts": "The blank only adds HfO₂ to HfO₂, which should shift nothing, yet its vacuum step lies 0.26 ± 0.05 V from that of the stack with no layer, for an unknown cause. So the zero of these shifts is unsure by about that much, and those from the blank were mostly more negative than the measured ones.", "threshold_shift_of_all_cells_V": {"mean": -1.158, "standard_error": 0.077, "cells": 126, "mean_from_the_stack_with_no_layer": -0.893}, "r2SCAN": {"vacuum_step_hafnia_less_silica_eV": -0.719, "slab_gap_eV": 4.593, "highest_filled_state_shares": {"O": 0.95, "Si": 0.0, "Hf": 0.04, "Li": 0.0, "Ba": 0.0}, "lowest_empty_state_shares": {"O": 0.41, "Si": 0.0, "Hf": 0.59, "Li": 0.0, "Ba": 0.0}, "threshold_shift_V": -1.226, "largest_force_left_eV_per_angstrom": 0.12, "dopants": {"Ba": {"effective_coordination_number": 5.36, "oxygen_bond_angstrom": 2.699, "share_of_its_oxygens_on_Si": 0.61, "share_of_its_oxygens_on_Hf": 0.56}, "Li": {"effective_coordination_number": 3.21, "oxygen_bond_angstrom": 1.951, "share_of_its_oxygens_on_Si": 0.82, "share_of_its_oxygens_on_Hf": 0.36}}, "Si_O_Si_bridges": 41, "oxygens_on_one_Si": 14, "O_O_bonds": 0}, "structure_from_the_learned_potentials": {"cell_angstrom": [10.5, 10.5, 29.0], "elements": "O O O O O Si Si O Si Si Si Si O O O O O O Si O O O Si O Si Si O Si Si O O O O O O Si O O O O Si O O O O Si Si Si O O O Si Si Si O O O O O O O Si O O O Si O O Si Si O O Hf Hf O Hf Hf O Hf O O O O O Hf O O O O Hf O O Hf Hf Hf Hf Hf O Hf O O Hf Hf O O O O O O O O Hf O O Hf O Hf O O O O O Hf O O Hf O O O O O Hf O O O O Hf O Hf O O O Hf O Li Ba O O O Ba Li O O Ba Ba Li Li O", "tags": "11100010101011010011110001001100010111001110101101010011110111000111000021212112221112111112212111112221211122222222222121111112212221112112122211111111111111", "positions_angstrom": [[4.743, 1.429, 11.988], [10.209, 8.242, 9.158], [6.014, 3.574, 12.709], [3.056, 2.138, 5.545], [9.836, 2.84, 7.838], [6.588, 8.017, 8.795], [1.446, 6.9, 15.858], [6.633, 6.939, 7.59], [2.99, 8.227, 9.655], [5.746, 5.693, 7.102], [9.164, 6.237, 14.804], [9.728, 3.36, 6.284], [7.386, 1.577, 11.576], [3.99, 2.739, 14.121], [7.892, 8.933, 8.64], [1.712, 7.612, 10.432], [4.562, 0.267, 6.712], [6.863, 2.815, 7.778], [10.443, 5.126, 12.275], [6.573, 2.542, 15.071], [7.938, 7.234, 14.766], [6.389, 7.348, 10.265], [1.737, 2.535, 6.379], [1.404, 1.349, 7.455], [3.181, 6.99, 6.958], [0.353, 6.896, 9.836], [0.522, 5.616, 8.787], [4.098, 9.515, 7.579], [0.574, 2.212, 11.589], [6.307, 9.785, 11.117], [2.936, 9.624, 8.731], [5.341, 8.984, 8.468], [10.031, 4.957, 6.409], [0.276, 9.638, 17.843], [1.696, 6.51, 6.557], [3.402, 1.729, 12.912], [4.038, 8.388, 10.892], [5.62, 8.026, 12.889], [3.284, 7.019, 8.593], [5.412, 4.876, 8.464], [7.707, 10.468, 11.676], [0.514, 1.665, 10.008], [9.292, 5.312, 13.439], [1.871, 3.975, 7.147], [10.103, 6.286, 11.126], [6.883, 3.196, 6.183], [5.499, 3.525, 14.296], [7.044, 1.305, 16.032], [3.531, 8.483, 6.456], [5.794, 0.242, 16.038], [0.426, 2.668, 5.423], [5.616, 8.318, 11.325], [5.512, 3.273, 8.578], [0.095, 1.511, 8.41], [10.332, 3.67, 11.539], [3.155, 0.294, 13.557], [5.286, 4.966, 14.888], [1.359, 5.213, 12.968], [6.562, 4.777, 6.054], [8.588, 0.843, 15.811], [7.982, 10.04, 13.172], [9.221, 9.537, 9.224], [9.449, 0.382, 8.313], [4.343, 6.039, 6.378], [8.344, 2.953, 5.575], [5.991, 2.403, 11.588], [5.633, 2.946, 10.128], [2.2, 2.375, 12.032], [0.892, 5.282, 7.249], [4.426, 1.811, 6.336], [4.299, 2.592, 7.759], [5.72, 2.302, 5.488], [7.356, 1.8, 23.147], [0.304, 2.915, 19.431], [2.103, 0.656, 23.566], [0.461, 8.204, 19.322], [3.856, 1.807, 23.147], [5.597, 1.66, 19.718], [8.897, 5.378, 18.052], [2.1, 5.91, 23.574], [0.353, 3.06, 21.568], [9.103, 8.35, 23.516], [5.591, 9.442, 19.878], [1.039, 7.163, 17.451], [3.807, 2.79, 19.45], [5.608, 0.656, 23.57], [4.0, 6.725, 17.848], [8.964, 10.018, 10.746], [2.542, 7.827, 15.136], [7.291, 2.826, 19.487], [9.031, 4.205, 19.866], [0.351, 5.585, 21.76], [3.851, 7.06, 23.144], [2.059, 0.382, 17.95], [9.104, 9.718, 22.038], [5.568, 5.486, 18.412], [7.401, 8.105, 19.4], [5.597, 4.189, 19.972], [9.103, 0.304, 18.099], [0.346, 4.438, 18.05], [9.101, 5.908, 23.577], [0.352, 1.803, 23.147], [5.605, 9.721, 22.041], [0.185, 1.688, 17.785], [5.603, 5.912, 23.574], [2.097, 9.472, 19.824], [7.342, 9.526, 17.961], [2.109, 4.196, 19.901], [7.356, 0.335, 21.749], [5.603, 3.098, 23.521], [9.104, 3.095, 23.53], [2.102, 9.724, 22.038], [2.1, 8.351, 23.51], [0.352, 8.311, 21.557], [7.354, 7.057, 23.146], [0.352, 0.338, 21.752], [9.103, 4.467, 22.055], [7.363, 3.058, 21.568], [5.599, 8.352, 23.516], [3.862, 9.46, 17.888], [3.854, 8.312, 21.558], [1.968, 0.789, 16.045], [2.234, 5.483, 18.206], [2.115, 6.918, 19.676], [2.03, 1.725, 19.532], [5.488, 0.22, 18.243], [9.252, 6.987, 19.24], [7.358, 8.307, 21.56], [3.852, 5.584, 21.761], [7.142, 1.609, 17.678], [3.857, 0.338, 21.754], [5.603, 4.472, 22.052], [2.105, 3.097, 23.522], [7.165, 6.718, 17.801], [8.981, 1.663, 19.593], [5.626, 6.942, 19.8], [0.351, 7.059, 23.144], [0.073, 7.12, 14.963], [3.84, 8.105, 19.432], [9.102, 0.651, 23.568], [9.137, 9.463, 19.842], [7.355, 5.584, 21.76], [2.1, 4.47, 22.05], [3.855, 3.06, 21.565], [4.716, 10.09, 12.806], [5.689, 7.92, 15.76], [3.903, 1.485, 17.839], [7.227, 4.212, 18.002], [9.199, 5.206, 16.066], [3.528, 6.112, 13.304], [3.783, 0.977, 15.556], [10.437, 1.35, 12.792], [3.895, 4.222, 18.024], [0.686, 3.191, 15.518], [0.854, 9.789, 14.325], [8.806, 1.097, 13.794], [7.571, 8.255, 13.364], [2.001, 5.371, 16.042]]}, "structure_after_r2SCAN": {"cell_angstrom": [10.5, 10.5, 29.0], "elements": "O O O O O Si Si O Si Si Si Si O O O O O O Si O O O Si O Si Si O Si Si O O O O O O Si O O O O Si O O O O Si Si Si O O O Si Si Si O O O O O O O Si O O O Si O O Si Si O O Hf Hf O Hf Hf O Hf O O O O O Hf O O O O Hf O O Hf Hf Hf Hf Hf O Hf O O Hf Hf O O O O O O O O Hf O O Hf O Hf O O O O O Hf O O Hf O O O O O Hf O O O O Hf O Hf O O O Hf O Li Ba O O O Ba Li O O Ba Ba Li Li O", "tags": "11100010101011010011110001001100010111001110101101010011110111000111000021212112221112111112212111112221211122222222222121111112212221112112122211111111111111", "positions_angstrom": [[4.796, 1.383, 11.966], [10.223, 8.261, 9.088], [5.892, 3.622, 12.686], [3.056, 2.138, 5.545], [9.836, 2.84, 7.838], [6.588, 8.017, 8.795], [1.232, 6.608, 15.508], [6.633, 6.939, 7.59], [2.957, 8.231, 9.642], [5.746, 5.693, 7.102], [8.963, 5.999, 14.516], [9.728, 3.36, 6.284], [7.399, 1.634, 11.538], [3.877, 2.661, 14.027], [7.892, 8.933, 8.64], [1.67, 7.619, 10.419], [4.562, 0.267, 6.712], [6.863, 2.815, 7.778], [10.385, 5.072, 12.068], [6.454, 2.344, 14.871], [7.72, 6.964, 14.442], [6.34, 7.399, 10.283], [1.737, 2.535, 6.379], [1.404, 1.349, 7.455], [3.181, 6.99, 6.958], [0.317, 6.913, 9.793], [0.522, 5.616, 8.787], [4.098, 9.515, 7.579], [0.592, 2.181, 11.512], [6.308, 9.852, 10.961], [2.936, 9.624, 8.731], [5.341, 8.984, 8.468], [10.031, 4.957, 6.409], [-0.063, 9.279, 17.51], [1.696, 6.51, 6.557], [3.411, 1.602, 12.813], [3.986, 8.392, 10.869], [5.566, 8.174, 12.865], [3.284, 7.019, 8.593], [5.412, 4.876, 8.464], [7.674, 10.507, 11.583], [0.554, 1.565, 9.976], [9.197, 5.054, 13.184], [1.871, 3.975, 7.147], [9.981, 6.306, 11.022], [6.883, 3.196, 6.183], [5.372, 3.416, 14.269], [6.775, 1.0, 15.734], [3.531, 8.483, 6.456], [5.534, -0.042, 15.516], [0.426, 2.668, 5.423], [5.557, 8.446, 11.296], [5.512, 3.273, 8.578], [0.095, 1.511, 8.41], [10.394, 3.637, 11.298], [3.173, 0.169, 13.452], [5.162, 4.793, 15.02], [1.312, 5.278, 12.704], [6.562, 4.777, 6.054], [8.338, 0.564, 15.622], [7.9, 10.033, 13.073], [9.223, 9.542, 9.202], [9.449, 0.382, 8.313], [4.343, 6.039, 6.378], [8.344, 2.953, 5.575], [5.978, 2.422, 11.581], [5.591, 2.963, 10.127], [2.214, 2.265, 11.933], [0.892, 5.282, 7.249], [4.426, 1.811, 6.336], [4.299, 2.592, 7.759], [5.72, 2.302, 5.488], [7.009, 1.444, 22.774], [-0.024, 2.569, 19.079], [1.756, 0.3, 23.194], [0.14, 7.837, 18.969], [3.508, 1.45, 22.774], [5.242, 1.288, 19.396], [8.568, 5.025, 17.714], [1.753, 5.554, 23.202], [0.005, 2.704, 21.195], [8.756, 7.993, 23.143], [5.255, 9.077, 19.524], [0.819, 6.88, 17.098], [3.47, 2.43, 19.086], [5.26, 0.3, 23.197], [3.659, 6.356, 17.492], [8.98, 10.03, 10.724], [2.372, 7.492, 14.789], [6.944, 2.473, 19.13], [8.688, 3.851, 19.505], [0.003, 5.229, 21.387], [3.503, 6.704, 22.772], [1.708, 0.009, 17.62], [8.756, 9.361, 21.665], [5.236, 5.094, 17.973], [7.074, 7.742, 19.036], [5.254, 3.837, 19.572], [8.797, -0.049, 17.739], [0.024, 4.09, 17.703], [8.753, 5.552, 23.204], [0.005, 1.446, 22.775], [5.257, 9.365, 21.669], [-0.117, 1.327, 17.456], [5.255, 5.556, 23.201], [1.772, 9.114, 19.442], [6.97, 9.152, 17.575], [1.777, 3.834, 19.536], [7.008, -0.022, 21.376], [5.255, 2.742, 23.149], [8.757, 2.738, 23.157], [1.755, 9.367, 21.665], [1.752, 7.995, 23.137], [0.005, 7.955, 21.184], [7.006, 6.701, 22.774], [0.005, -0.018, 21.379], [8.755, 4.111, 21.682], [7.015, 2.701, 21.196], [5.252, 7.996, 23.143], [3.566, 9.086, 17.522], [3.506, 7.956, 21.185], [1.625, 0.397, 15.708], [1.909, 5.135, 17.85], [1.78, 6.548, 19.345], [1.707, 1.365, 19.181], [5.153, -0.142, 17.933], [8.944, 6.634, 18.882], [7.01, 7.95, 21.187], [3.505, 5.228, 21.388], [6.73, 1.237, 17.371], [3.509, -0.018, 21.381], [5.256, 4.116, 21.679], [1.758, 2.741, 23.149], [6.876, 6.347, 17.454], [8.636, 1.318, 19.22], [5.299, 6.57, 19.382], [0.004, 6.703, 22.771], [-0.154, 6.913, 14.662], [3.509, 7.724, 19.063], [8.754, 0.295, 23.195], [8.772, 9.105, 19.473], [7.008, 5.228, 21.388], [1.753, 4.114, 21.678], [3.508, 2.704, 21.192], [5.009, 10.065, 13.534], [5.47, 7.582, 15.56], [3.578, 1.118, 17.461], [6.922, 3.828, 17.616], [8.952, 4.942, 15.746], [3.537, 5.888, 13.029], [3.455, 0.74, 15.411], [10.404, 1.397, 12.743], [3.543, 3.841, 17.642], [0.404, 2.86, 15.229], [0.874, 9.466, 13.786], [8.772, 0.991, 13.73], [7.476, 8.282, 13.314], [1.705, 5.055, 15.701]]}, "run_times": ["melt and quench of 2 cells with the learned potential PET-MAD, 64 runs (158 atoms): 1,966 to 4,964 s each on 4 vCPUs (AMD EPYC, Intel Xeon).", "r²SCAN relaxation, 126 runs (158 atoms): 101 to 1,729 s each on 16 vCPUs (AMD EPYC, Intel Xeon).", "HSE06 single point, 4 runs (158 atoms): 410 to 620 s each on 16 vCPUs (AMD EPYC)."]}